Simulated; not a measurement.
{"formula": "C10H12CdN10O12", "space_group": "P-1", "property": "refractive index and optical absorption", "method": {"name": "r²SCAN+rVV10 by independent particles, moved to HSE06's gap, without excitons, local fields, phonons or spin–orbit coupling", "program": "dft", "known_error": "In our tests on three crystals of molecules or rare-gas atoms the refractive index was 6 to 9% too high, partly because their relaxed cells are denser than the measured ones."}, "notes": ["Local fields, which are strong in a molecule or a molecular ion, would lower the index most along its bonds, and can halve the birefringence, though they hardly changed a carbonate's.", "The nitrate ion also absorbs light near 4.1 eV, by an excitation within the ion, which a band gap leaves out (in water at 303 nm: Holliman et al., 2017, Sci. Rep. 7, 11105).", "The onsets rest on HSE06's gap, which is too narrow in such crystals, and leave out excitons, which lower a real edge and so take back much of that error, or reverse it. In our two tests, that gap lay 0.3 and 0.4 eV above the measured edge of absorption.", "Coordinates of k are in the reciprocal axes of the conventional cell.", "The remaining notes are on the crystal's structure and ground state.", "In a crystal of molecules, the gap in r²SCAN+rVV10 was typically 35 to 45% narrower than by G₀W₀ in our tests."], "structure": {"cell": {"a": 6.857, "b": 8.019, "c": 8.865, "alpha": 110.33, "beta": 100.64, "gamma": 104.48}, "sites": [["Cd", "1a", 0, 0, 0], ["C", "2i", 0.2271, 0.9386, 0.5467], ["C", "2i", 0.2312, 0.1869, 0.7624], ["C", "2i", 0.2838, 0.1345, 0.6105], ["C", "2i", 0.3407, 0.5113, 0.8114], ["C", "2i", 0.3719, 0.2764, 0.5558], ["O", "2i", 0.0648, 0.4746, 0.3564], ["O", "2i", 0.1616, 0.3202, 0.1439], ["O", "2i", 0.1939, 0.612, 0.2069], ["O", "2i", 0.2681, 0.9376, 0.1303], ["O", "2i", 0.3715, 0.6787, 0.8944], ["O", "2i", 0.4324, 0.2515, 0.4287], ["N", "2i", 0.1378, 0.4706, 0.2369], ["N", "2i", 0.1501, 0.037, 0.7923], ["N", "2i", 0.1503, 0.8876, 0.6575], ["N", "2i", 0.2622, 0.3708, 0.8604], ["N", "2i", 0.3873, 0.4552, 0.6602], ["H", "2i", 0.0849, 0.753, 0.6487], ["H", "2i", 0.2318, 0.8358, 0.431], ["H", "2i", 0.2266, 0.4057, 0.9718], ["H", "2i", 0.3344, 0.8542, 0.0678], ["H", "2i", 0.368, 0.0404, 0.2331], ["H", "2i", 0.45, 0.5642, 0.6277]], "relaxed_in": "r²SCAN+rVV10", "starting_structure": "a measured one from the Crystallography Open Database"}, "values": {"refractive_index_at_long_wavelengths": 1.75, "electronic_permittivity": 3.07, "refractive_index_at_589_nm": 1.79, "refractive_index_at_589_nm_by_polarisation": {"at 33° from a": 1.47, "at 29° from c": 1.9, "at 18° from b": 1.96}, "birefringence_at_long_wavelengths": 0.439, "birefringence_at_589_nm": 0.483, "abbe_number": 28, "onset_of_direct_absorption_at_1_per_μm_eV": 4.68, "onset_above_band_gap_eV": 0.1, "onset_of_direct_absorption_at_10_per_μm_eV": 4.93, "direct_absorption_at_589_nm_per_μm": 0, "efficiency_of_an_ideal_solar_cell_0.5_μm_thick_by_direct_absorption_percent": 0.0}, "ground_state": {"method": "r²SCAN+rVV10", "program": "dft", "energy_above_hull_meV_per_atom": 288, "magnetic_order": "none"}, "notes_on_the_results": {"notes": ["Every transition is moved up by 0.95 eV, which makes the least direct gap 4.63 eV, as in HSE06. The band gap in HSE06 is 4.58 eV, and without phonons nothing is absorbed between the two.", "The transition across r²SCAN+rVV10's least direct gap, at the zone-boundary point k = (0.5, −0.5, 0.5), is forbidden or nearly so: its Kane energy 2|p|²/m is under 0.01 eV. The first transition at that point whose mean Kane energy is 1 eV or more lies 0.70 eV higher.", "Some polarisation reaches 1 per μm at 4.65 eV, and at 4.88 eV all of them do, a spread of 0.23 eV. The first polarisation lies at 34° from c and the last at 47° from a, 88° apart.", "Up to 12 eV, the mean ε₂, smoothed by 0.1 eV, has peaks of 2.1 at 5.2 eV, 5.1 at 6.5 eV, 1.6 at 8.1 eV and 1.3 at 10.2 eV.", "The remaining notes are on the crystal's structure and ground state.", "Its volume ends 6% smaller than in the measured structure from which it began. The calculation leaves out thermal and zero-point expansion."]}, "run_times": {"this_property": ["HSE06 single point with band energies (45 atoms, 18 k-points, bands at 6 k-points): 38 s on 16 vCPUs (Intel Xeon).", "r²SCAN+rVV10 single point with independent-particle optics (45 atoms, 48 k-points, 202 bands, k·p interpolation between the k-points): 62 s on 16 vCPUs (Intel Xeon).", "r²SCAN+rVV10 single point with independent-particle optics (45 atoms, 48 k-points, 1 k-point for the optics, 67 empty bands): 41 s on 16 vCPUs (Intel Xeon).", "Together these used 38 vCPU-minutes."]}}